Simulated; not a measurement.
{"formula": "ErAl2Ge2", "space_group": "P-3m1", "property": "relaxed structure and formation energy", "method": {"name": "r²SCAN", "program": "our DFT code", "known_error": "On compounds of trivalent lanthanides with 4f in the core in our tests, it missed measured volumes by 1.5% and five formation enthalpies by 0.1 eV per atom on average. Its competing phases and elements may have used one too. Put on one zero, their energies agreed within 0.13 meV per atom in nine of ten, but about one magnetic run in fifty ended in another state."}, "notes": ["A learned potential took the relaxation's first steps, and DFT finished it. No distortion of lower symmetry was looked for, except any that an order of spins or orbitals brings, so the crystal may be unstable against one.", "The hull is built from a list of measured and predicted phases of these elements, in the same method. Most of those were relaxed by a learned potential and then loosely by DFT, which in a few left the potential's cell as it was.", "The states at the Fermi level are averaged over about 0.1 eV.", "Our list of phases has no other structure of this formula, so none was compared.", "Er is calculated as trivalent, with its 4f electrons held in the core, so their moment and levels are left out. Its PAW file is pslibrary's, regenerated with an added f projector that was set by agreement with VASP."], "structure": {"cell": {"a": 4.23, "c": 6.557}, "sites": [["Er", "1a", 0, 0, 0], ["Al", "2d", "1/3", "2/3", 0.3549], ["Ge", "2d", "1/3", "2/3", 0.7437]], "relaxed_in": "r²SCAN", "before_relaxation": {"source": "a calculated one from the Materials Project", "space_group": "P-3m1", "cell": {"a": 4.222, "c": 6.566}, "sites": [["Er", "1a", 0, 0, 0], ["Al", "2d", "1/3", "2/3", 0.3541], ["Ge", "2d", "1/3", "2/3", 0.7433]]}}, "values": {"formation_energy_eV_per_atom": -0.461, "energy_above_hull_meV_per_atom": 0, "band_gap_eV": 0.0, "states_at_fermi_level_per_eV_per_atom": 0.27, "unenhanced_sommerfeld_coefficient_mJ_per_K2_per_mol_of_atoms": 0.64, "density_g_per_cm3": 5.99, "volume_Å3_per_atom": 20.32, "magnetic_order_without_4f_moments": "none", "dimensions_of_bonding": 3, "is_polar": false, "nearest_neighbours_Å": {"Al–Ge": 2.53, "Er–Ge": 2.96}, "neighbours": {"Er": "6 Ge at 2.96 Å and 6 Al at 3.37 Å", "Al": "4 Ge (3 at 2.53 and 1 at 2.55 Å), 3 Al at 3.10 Å and 3 Er at 3.37 Å", "Ge": "4 Al (3 at 2.53 and 1 at 2.55 Å) and 3 Er at 2.96 Å"}, "lowest_mixture_of_other_formulas": [{"formula": "ErAl3Ge3", "space_group": "R-3", "share_of_atoms": 0.7, "formation_energy_eV_per_atom": -0.339, "structure_is_from": "Alexandria"}, {"formula": "ErAlGe", "space_group": "Cmcm", "share_of_atoms": 0.3, "formation_energy_eV_per_atom": -0.708, "structure_is_from": "the Materials Project"}], "energy_above_that_mixture_meV_per_atom": -12}, "measured": ["The measured magnetic order is antiferromagnetic, at 2 K, from the magnetisation, on a single crystal (Nandi et al., arXiv:1911.07589, 2019). The calculation holds the 4f electrons of Er in the core, and so leaves out their moments.", "The measured Néel temperature is about 4 K, from heat capacity and magnetic susceptibility, on a single crystal (Nandi et al., arXiv:1911.07589, 2019). The calculation holds the 4f electrons of Er in the core, and so leaves out their moments.", "The measured effective moment of the f ion is 9.31 μB, along c, from a modified Curie–Weiss fit, on a single crystal (Nandi et al., arXiv:1911.07589, 2019).", "The measured effective moment of the f ion is 9.73 μB, in the basal plane, from a modified Curie–Weiss fit, on a single crystal (Nandi et al., arXiv:1911.07589, 2019).", "A real order can be non-collinear, or repeat over a longer distance than any of the few arrangements that are calculated.", "Measured: density 6.032 g/cm³ (Al2CaSi2 type, X-ray density, powder XRD Rietveld)."], "notes_on_the_results": {"notes": ["The formation energy is relative to hcp Er (with weak ferromagnetic 5d moments in r²SCAN; another order or stacking of that metal may lie slightly lower), fcc Al and diamond Ge.", "The relaxed crystal is itself among the listed phases, one from the Materials Project, and the Materials Project or the COD lists a sample in its space group.", "Formation energies here have false steps from one lanthanide to the next. The energy above the hull mostly cancels these steps. These calculations overstate the lanthanides' contraction. In our r²SCAN tests against measured cells, insulators' volumes were typically 2% too large with Pr or Nd and 1 to 2% too small with Dy to Tm, against 0.5% too large with Y, La or Lu.", "No lower state came from starting with parallel or opposed spins."]}, "run_times": {"relaxation_and_ground_state": ["The learned potential PET-OMat, first guess at the structure, which DFT may not use (5 atoms): 11 s on 4 vCPUs (AMD EPYC).", "Our DFT code, r²SCAN single point, 8 runs: from 5 s (5 atoms, 450 k-points, light settings) to 11 s (10 atoms, 225 k-points, spin-polarised, light settings) on 4 vCPUs (AMD EPYC), summing to 64 s.", "Our DFT code, r²SCAN single point, 2 runs (10 atoms, 288 k-points, spin-polarised, light settings): 8 to 9 s each on 16 vCPUs (AMD EPYC).", "Our DFT code, r²SCAN relaxation (5 atoms, 450 k-points, 5 steps): 12 s on 4 vCPUs (AMD EPYC).", "Our DFT code, r²SCAN single point with band energies (5 atoms, 450 k-points, bands at 231 k-points): 12 s on 4 vCPUs (AMD EPYC).", "Together these used 11 vCPU-minutes."]}}